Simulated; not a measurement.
{"formula": "ZrRhSn", "space_group": "P-62c", "property": "Bader charges", "method": {"name": "r²SCAN, with Bader's analysis of the density", "program": "our DFT code", "known_error": "In our tests on over 100 crystals, our DFT code's and VASP's mean charges of an element differed by 0.01 e in the median, and by about 0.3 e at most, in perchlorates, where our DFT code's match a calculation with all the electrons."}, "notes": ["Sites are numbered by element in the order of the structure's list, and are given only where an element's atoms differ by 0.05 e or more.", "A Bader charge is not an oxidation state: in a salt it's usually smaller, and in an alloy it also counts how the atoms share the space.", "Our own script averages the atoms' charges, and gives any maximum of the density on a bond between two like atoms of a non-metal or metalloid to those atoms.", "Electrons between the atoms, as in an electride, count as an atom's unless the density has a maximum there.", "The values leave out spin–orbit coupling."], "values": {"mean_charges_e": {"Zr": 1.61, "Rh": -1.48, "Sn": -0.14}, "charges_of_unlike_sites_e": {"Rh1": -1.27, "Rh2": -1.58}, "mean_basin_volumes_Å3": {"Zr": 14.5, "Rh": 21.6, "Sn": 20.8}}, "structure": {"cell": {"a": 7.352, "c": 7.299}, "sites": [["Zr", "6h", 0.0162, 0.4056, 0.25], ["Rh", "2b", 0, 0, 0.25], ["Rh", "4f", "1/3", "2/3", 0.5355], ["Sn", "6g", 0.7306, 0, 0]], "relaxed_in": "r²SCAN", "starting_structure": "a calculated one from the Materials Project"}, "ground_state": {"method": "r²SCAN", "program": "our DFT code", "energy_above_hull_meV_per_atom": 0, "magnetic_order": "none"}, "run_times": {"this_property": ["Our DFT code, r²SCAN single point with Bader charges (18 atoms, 7×7×7 k-mesh): 26 s on 16 vCPUs (AMD EPYC)."]}}